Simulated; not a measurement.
{"formula": "Mg2Rh5CuSi2", "space_group": "P4/mbm", "property": "Bader charges", "method": {"name": "r²SCAN, with Bader's analysis of the density", "program": "our DFT code", "known_error": "In our tests on over 100 crystals, our DFT code's and VASP's mean charges of an element differed by 0.01 e in the median, and by about 0.3 e at most, in perchlorates, where our DFT code's match a calculation with all the electrons."}, "notes": ["Sites are numbered by element in the order of the structure's list, and are given only where an element's atoms differ by 0.05 e or more.", "A Bader charge is not an oxidation state: in a salt it's usually smaller, and in an alloy it also counts how the atoms share the space.", "Our own script averages the atoms' charges, and gives any maximum of the density on a bond between two like atoms of a non-metal or metalloid to those atoms.", "Electrons between the atoms, as in an electride, count as an atom's unless the density has a maximum there."], "structure": {"cell": {"a": 9.558, "c": 3.136}, "sites": [["Mg", "4g", 0.1706, 0.6706, 0], ["Rh", "2c", 0, 0.5, 0.5], ["Rh", "8j", 0.0713, 0.2021, 0.5], ["Cu", "2a", 0, 0, 0], ["Si", "4g", 0.3671, 0.8671, 0]], "relaxed_in": "r²SCAN", "starting_structure": "a calculated one from the Alexandria database"}, "values": {"mean_charges_e": {"Mg": 1.64, "Rh": -1.09, "Cu": 0.06, "Si": 1.06}, "charges_of_unlike_sites_e": {"Rh1": -1.29, "Rh2": -1.04}, "mean_basin_volumes_Å3": {"Mg": 5.7, "Rh": 20.2, "Cu": 11.8, "Si": 9.5}}, "ground_state": {"method": "r²SCAN", "program": "our DFT code", "energy_above_hull_meV_per_atom": 67, "magnetic_order": "none"}, "run_times": {"this_property": ["Our DFT code, r²SCAN single point with Bader charges (20 atoms, 324 k-points): 47 s on 16 vCPUs (Intel Xeon)."]}}